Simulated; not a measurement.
{"formula": "LuFe2", "space_group": "Fd-3m", "property": "relaxed structure and ground state", "method": {"name": "r²SCAN+rVV10", "program": "dft", "in_general": "The crystal is relaxed with density functional theory in a plane-wave PAW code, using r²SCAN+rVV10, with spin. That is r²SCAN, a meta-GGA functional, with the nonlocal rVV10 term for dispersion forces. DFT starts from a learned potential's guess (PET-MAD or PET-OMat) where that lies near the starting structure, and from the starting structure too where the guess goes far. A few collinear magnetic orders are tried wherever a moment survives, and the relaxation keeps the starting symmetry unless such an order lowers it. All this is at 0 K, for perfectly ordered crystals, without zero-point energy, spin–orbit coupling or a Hubbard U.", "caveats": ["In our tests, without rVV10, r²SCAN made most magnetic metals' net moments too large, a few by over half. A weak moment can be several times too large, and even a large one may not be real.", "r²SCAN puts the magnetic metals Cr, Fe and Co too low in energy beside many of their compounds, so one that has been made can seem unstable, most of all where that element is among its competing phases. In our tests, the formation energies of CoSb, Co₂P, Zr₂Co, HfCo₂, FeGe, FeSi and Cr₃Si lay about 0.1 to 0.2 eV per atom above measured ones, but those of Pt's alloys with Cr or Fe (CrPt₃, FePt, FePt₃ and Fe₃Pt) lay about as far below."]}, "notes": ["r²SCAN puts the magnetic metals Cr, Fe and Co too low in energy beside many of their compounds, so one that has been made can seem unstable, most of all where that element is among its competing phases. In our tests, the formation energies of CoSb, Co₂P, Zr₂Co, HfCo₂, FeGe, FeSi and Cr₃Si lay about 0.1 to 0.2 eV per atom above measured ones, but those of Pt's alloys with Cr or Fe (CrPt₃, FePt, FePt₃ and Fe₃Pt) lay about as far below.", "In our tests, without rVV10, r²SCAN made most magnetic metals' net moments too large, a few by over half. A weak moment can be several times too large, and even a large one may not be real."], "structure": {"origin_choice": 2, "cell": {"a": 7.177}, "sites": [["Lu", "8a", 0.125, 0.125, 0.125], ["Fe", "16d", 0.5, 0.5, 0.5]], "relaxed_in": "r²SCAN+rVV10", "starting_structure": "a calculated one from the Materials Project", "before_relaxation": {"space_group": "Fd-3m", "origin_choice": 2, "cell": {"a": 7.204}, "sites": [["Lu", "8a", 0.125, 0.125, 0.125], ["Fe", "16d", 0.5, 0.5, 0.5]]}}, "values": {"volume_Å3_per_atom": 15.4, "density_g_per_cm3": 10.3, "formation_energy_eV_per_atom": -0.066, "cohesive_energy_eV_per_atom": 4.88, "band_gap_eV": 0.0, "magnetic_order": "ferromagnetic", "net_spin_moment_μB_per_formula_unit": 3.69, "largest_atomic_spin_moment_μB": 2.48}, "notes_on_the_results": {"notes": ["Relaxed LuFe₂: space group Fd-3m, 6 atoms in the primitive cell, 15.40 Å³ per atom, 10.30 g/cm³", "Neighbours: Lu has 12 Fe at 2.98 Å and 4 Lu at 3.11 Å. Fe has 6 Fe at 2.54 Å and 6 Lu at 2.98 Å [icosahedron].", "Formation energy: −0.066 eV per atom, from hcp Lu (space group P6_3/mmc, ferromagnetic in r²SCAN+rVV10, unlike the real metal; the moments lower it by about 25 meV per atom) and ferromagnetic bcc Fe (space group Im-3m).", "Cohesive energy: 4.88 eV per atom, from free atoms. The elements' own are Lu 4.59, Fe 4.92. The calculated values leave out spin–orbit coupling, which lowers the cohesive energy of this crystal by 0.09 eV per atom, to 4.79. That estimate has only the changes in the elements' own cohesive energies.", "Magnetism: ferromagnetic, with a net moment of 3.69 μB per formula unit (μ₀M = 0.932 T). The moments within atomic spheres, whose radii are about 0.4 of each atom's shortest bond and so grow with it, are Lu −0.46, Fe 2.48 μB. The opposed moments on Lu are too small to count in the order's name, and over 0.5 μB they would make it ferrimagnetic.", "This is the lowest state found from seven collinear starts. On the structure relaxed from parallel spins, rougher runs with fewer k-points give the states these energies in meV per Fe, by the share of Fe–Fe pairs that are opposed: parallel, 0; 1/4 at 2.54 Å and half at 4.39 Å, +114; 1/3 at 2.54 Å and 2/3 at 4.39 Å, +149; 2/3 at 2.54 Å and 1/3 at 4.39 Å, +298. With each relaxed and with the full k-points, the best other state lies 85 meV per Fe higher. The list leaves out further states, from +309 up.", "Band gap (r²SCAN+rVV10): none, so it is a metal. The density of states at the Fermi level, averaged over about 0.1 eV, is 1.00 per eV per atom. Its spin polarisation is 73%, in favour of the minority spin."]}, "run_times": {"this_calculation": ["r²SCAN+rVV10 single point, 3 runs (6 atoms, spin-polarised): from 10 s (5×5×5 k-mesh) to 40 s (7×7×7 k-mesh, light settings) on 4 vCPUs, summing to 67 s.", "r²SCAN+rVV10 relaxation (6 atoms, 432 k-points, spin-polarised, 5 steps): 8 s on 4 vCPUs (AMD EPYC).", "r²SCAN+rVV10 relaxation, 2 runs (12 atoms, spin-polarised): 25 s (216 k-points, 6 steps) and 38 s (242 k-points, 7 steps) on 16 vCPUs.", "r²SCAN+rVV10 single point, 7 runs: from 4 s (6 atoms, 7×7×7 k-mesh, light settings) to 42 s (12 atoms, 216 k-points, spin-polarised, light settings) on 4 vCPUs, summing to 1.7 min.", "r²SCAN+rVV10 single point, 2 runs (12 atoms, spin-polarised): 8 s (256 k-points, light settings) and 15 s (500 k-points) on 16 vCPUs (AMD EPYC).", "r²SCAN+rVV10 single point with band energies (6 atoms, 1,024 k-points, bands at 96 k-points, spin-polarised): 11 s on 16 vCPUs (Intel Xeon).", "Together these used 38 vCPU-minutes."]}}